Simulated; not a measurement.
{"material": "amorphous SiO₂/largely crystalline HfO₂ with an oxide layer of 75% Sr and 25% Nb", "family": "dipole layers between amorphous silica and largely crystalline hafnia", "design": {"dopant": "Nb", "codopant": "Sr", "share": 75}, "added_cations_1e14_per_cm2": {"Nb": 1.81, "Sr": 5.44}, "method": "Learned potentials made this structure. NEP89 quenched the two films, and PET-MAD relaxed them, and then, with every mass set to 25 u, melted the middle of the stack at 5000 K, held it at 3200 K for 4.5 ps, cooled it to 1400 K in 9 ps and then to 100 K, and relaxed it. r²SCAN at 500 eV (PAW, Γ point, dipole correction) then relaxed it for up to 12 steps, towards 0.12 eV/Å. Atoms tagged 0 stayed where the potentials put them, and those tagged 2 moved as one body. The undoped stacks' and crystalline oxides' values were calculated beforehand in the DFT code, with the same PAW files. A threshold shift is the vacuum step of a blank, which is the same stack with a layer of HfO₂, less this stack's.", "check_against_measurements": "This method missed its check: for six elements, differences between mean shifts were 0.32 V off, where 0.25 was allowed and predicting no change gives 0.44. That supports a large change's direction, and not its size. The other quantities are unchecked. No measured shift was compared for Nb. Measured with Sr alone, in other stacks: the most negative of five caps of unknown dose (Kirsch et al., Applied Physics Letters, 2008), whose shifts were 0.25 to 0.6 V in size (Sivasubramani et al., VLSI Symposium 2007).", "limits": "There is no silicon channel, gate metal or fixed charge, and the layer was put at the interface by hand. The potentials have no explicit long-range electrostatics. PET-MAD's energies favour large dipoles more than r²SCAN's do, so it probably exaggerates differences between layers. The slab's free faces can set its gap. The melt's height is fixed by an assumed volume for each oxide, which the added thickness mostly repeats.", "note": "This is one small glass. Its step scatters from glass to glass by 0.6 to 1.2 V, depending on the layer, so only the mean of many is a prediction. A state's shares are as the DFT code divides it among the atoms, and another division would give other shares.", "zero_of_the_shifts": "The blank only adds HfO₂ to HfO₂, which should shift nothing, yet its vacuum step lies 0.26 ± 0.05 V from that of the stack with no layer, for an unknown cause. So the zero of these shifts is unsure by about that much, and those from the blank were mostly more negative than the measured ones.", "threshold_shift_of_all_cells_V": {"mean": -0.974, "standard_error": 0.083, "cells": 128, "mean_from_the_stack_with_no_layer": -0.709}, "r2SCAN": {"vacuum_step_hafnia_less_silica_eV": 1.156, "slab_gap_eV": 3.194, "highest_filled_state_shares": {"Si": 0.0, "O": 0.95, "Hf": 0.05, "Sr": 0.0, "Nb": 0.0}, "lowest_empty_state_shares": {"Si": 0.24, "O": 0.72, "Hf": 0.0, "Sr": 0.04, "Nb": 0.0}, "threshold_shift_V": -2.528, "largest_force_left_eV_per_angstrom": 0.031, "dopants": {"Nb": {"effective_coordination_number": 4.82, "oxygen_bond_angstrom": 1.928, "share_of_its_oxygens_on_Si": 0.1, "share_of_its_oxygens_on_Hf": 0.8}, "Sr": {"effective_coordination_number": 5.58, "oxygen_bond_angstrom": 2.54, "share_of_its_oxygens_on_Si": 0.35, "share_of_its_oxygens_on_Hf": 0.65}}, "Si_O_Si_bridges": 44, "oxygens_on_one_Si": 8, "O_O_bonds": 0}, "structure_from_the_learned_potentials": {"cell_angstrom": [10.5, 10.5, 29.0], "elements": "Si Si Si O Si O Si O O O O Si Si Si Si O O Si O Si Si O O Si O Si O O Si O O Si O Si O Si Si O Si Si Si O O O O O O O O Si O O O O Si O O O O O O O O O O O O O O O O O O Hf Hf O O O O O O O O O Hf O O O O O O O O Hf O O O Hf O Hf O O Hf O Hf Hf Hf O O O Hf O O Hf Hf O O Hf O O Hf Hf O O O Hf Hf O O Hf Hf O Hf O O O O Hf Hf O O Hf O O Sr O Nb O Sr Nb O O O O Sr O O O Sr O O Sr Sr", "tags": "1011110001110111010111011010011010000100011100000101010010010000010101112111121121112221222121112212112211222222221122221121211112112121121212211111111111111111111", "positions_angstrom": [[2.976, 7.087, 11.099], [4.583, 10.281, 6.122], [5.605, 5.965, 11.15], [7.677, 10.347, 11.897], [1.576, 0.212, 13.346], [8.304, 4.11, 10.106], [7.96, 3.932, 8.507], [3.571, 0.845, 5.364], [2.392, 4.998, 7.626], [1.068, 5.284, 14.103], [5.962, 6.819, 9.736], [7.37, 5.667, 13.602], [2.43, 1.911, 5.881], [3.223, 2.9, 12.726], [5.234, 2.817, 10.48], [2.269, 1.726, 13.36], [4.439, 0.126, 7.724], [1.188, 5.156, 12.528], [9.932, 1.533, 7.38], [8.925, 3.917, 11.622], [7.979, 1.231, 11.2], [4.315, 6.62, 11.866], [4.771, 2.489, 8.902], [1.963, 9.866, 10.387], [5.458, 4.415, 10.719], [3.667, 1.329, 8.526], [3.162, 6.32, 9.681], [2.744, 3.464, 5.452], [8.448, 7.494, 6.678], [6.311, 5.245, 14.776], [2.848, 0.561, 9.71], [3.612, 7.319, 6.409], [1.678, 6.637, 11.953], [7.721, 10.218, 5.94], [0.664, 5.128, 5.76], [2.115, 6.365, 8.457], [6.062, 6.389, 8.147], [9.023, 2.295, 11.834], [2.249, 4.91, 6.001], [8.604, 1.15, 8.234], [9.87, 1.815, 5.776], [2.28, 4.042, 12.06], [0.843, 9.205, 9.385], [9.314, 8.007, 10.59], [9.361, 3.34, 5.439], [0.924, 1.578, 5.311], [7.606, 2.42, 8.049], [9.434, 7.773, 7.956], [8.337, 8.736, 5.638], [10.31, 7.905, 9.357], [4.711, 6.505, 7.287], [4.106, 2.285, 11.492], [7.852, 10.403, 7.553], [6.598, 1.989, 10.752], [9.651, 4.77, 6.182], [9.295, 4.494, 7.755], [0.697, 6.546, 9.192], [6.132, 10.405, 5.595], [3.072, 6.178, 5.352], [8.423, 6.745, 14.166], [4.128, 8.732, 5.822], [7.008, 7.414, 7.372], [8.808, 6.131, 5.848], [6.715, 4.896, 8.137], [2.352, 7.602, 7.418], [1.245, 10.38, 11.742], [8.712, 0.802, 5.197], [3.0, 8.675, 10.812], [2.51, 1.845, 7.508], [8.731, 0.746, 9.77], [6.755, 6.348, 12.206], [10.322, 4.698, 11.743], [8.66, 1.627, 23.73], [0.769, 6.84, 19.361], [6.12, 10.198, 19.242], [1.896, 8.371, 19.809], [6.234, 1.738, 15.096], [8.63, 3.378, 21.775], [3.641, 3.419, 18.717], [7.301, 7.101, 16.766], [0.976, 8.613, 23.803], [4.715, 9.025, 20.11], [4.813, 7.092, 18.075], [7.272, 4.999, 19.342], [4.785, 5.116, 22.26], [8.664, 8.62, 23.739], [8.628, 10.367, 21.783], [9.514, 4.892, 16.329], [5.905, 3.369, 21.963], [3.415, 1.62, 23.742], [8.633, 6.878, 21.774], [1.247, 1.025, 16.24], [0.66, 6.872, 21.974], [1.788, 3.258, 20.043], [2.031, 5.267, 19.949], [4.794, 5.091, 20.122], [3.416, 8.611, 23.73], [7.374, 6.869, 23.356], [10.122, 1.577, 20.187], [10.04, 5.124, 22.261], [6.361, 2.98, 17.484], [2.498, 9.602, 14.023], [7.369, 3.373, 23.356], [3.381, 6.849, 21.782], [8.195, 6.749, 19.7], [9.274, 10.311, 19.637], [10.04, 8.619, 22.273], [3.375, 10.372, 21.785], [3.376, 3.36, 21.776], [3.414, 5.107, 23.736], [10.041, 1.621, 22.268], [0.974, 1.622, 23.798], [0.971, 5.121, 23.794], [7.372, 10.371, 23.364], [2.96, 9.912, 19.746], [3.31, 10.382, 17.838], [0.653, 3.371, 21.977], [2.125, 10.367, 23.373], [6.225, 8.617, 23.787], [0.654, 10.368, 21.99], [5.712, 3.453, 19.38], [3.518, 5.563, 18.525], [6.219, 5.12, 23.785], [10.224, 9.978, 17.919], [8.661, 5.128, 23.727], [9.179, 6.756, 16.182], [2.517, 1.73, 17.616], [9.249, 1.739, 16.517], [2.336, 1.366, 19.749], [2.124, 6.863, 23.367], [7.334, 1.124, 16.63], [9.916, 8.424, 20.235], [4.784, 1.621, 22.266], [4.618, 7.852, 15.336], [6.222, 1.626, 23.789], [5.332, 1.554, 20.07], [7.498, 8.784, 19.563], [4.792, 8.615, 22.263], [5.213, 3.397, 15.536], [5.9, 10.37, 21.979], [0.096, 0.265, 14.029], [2.124, 3.367, 23.364], [5.906, 6.865, 21.965], [1.08, 3.167, 18.196], [7.309, 8.977, 9.894], [3.734, 2.267, 16.175], [10.156, 10.364, 16.087], [8.032, 4.334, 12.915], [0.299, 3.209, 15.295], [5.518, 6.709, 16.416], [8.327, 10.094, 15.587], [10.426, 8.365, 15.59], [9.89, 5.411, 20.151], [4.205, 3.539, 13.803], [9.117, 3.475, 18.504], [5.995, 10.242, 17.297], [1.918, 6.513, 17.678], [9.532, 6.977, 18.188], [9.173, 8.905, 13.157], [7.784, 0.918, 18.813], [4.429, 5.058, 16.64], [4.346, 10.363, 15.467], [2.151, 7.315, 15.192]]}, "structure_after_r2SCAN": {"cell_angstrom": [10.5, 10.5, 29.0], "elements": "Si Si Si O Si O Si O O O O Si Si Si Si O O Si O Si Si O O Si O Si O O Si O O Si O Si O Si Si O Si Si Si O O O O O O O O Si O O O O Si O O O O O O O O O O O O O O O O O O Hf Hf O O O O O O O O O Hf O O O O O O O O Hf O O O Hf O Hf O O Hf O Hf Hf Hf O O O Hf O O Hf Hf O O Hf O O Hf Hf O O O Hf Hf O O Hf Hf O Hf O O O O Hf Hf O O Hf O O Sr O Nb O Sr Nb O O O O Sr O O O Sr O O Sr Sr", "tags": "1011110001110111010111011010011010000100011100000101010010010000010101112111121121112221222121112212112211222222221122221121211112112121121212211111111111111111111", "positions_angstrom": [[2.997, 7.103, 11.074], [4.583, 10.281, 6.122], [5.612, 5.96, 11.129], [7.667, 10.35, 11.886], [1.652, 0.259, 13.229], [8.334, 4.107, 10.079], [7.96, 3.932, 8.507], [3.571, 0.845, 5.364], [2.392, 4.998, 7.626], [1.173, 5.286, 14.022], [5.938, 6.828, 9.714], [7.465, 5.673, 13.477], [2.43, 1.911, 5.881], [3.265, 2.948, 12.642], [5.262, 2.813, 10.467], [2.274, 1.804, 13.254], [4.439, 0.126, 7.724], [1.241, 5.16, 12.449], [9.932, 1.533, 7.38], [8.99, 3.888, 11.573], [8.0, 1.229, 11.197], [4.331, 6.631, 11.844], [4.771, 2.489, 8.902], [1.974, 9.857, 10.333], [5.466, 4.415, 10.691], [3.667, 1.329, 8.526], [3.176, 6.323, 9.659], [2.744, 3.464, 5.452], [8.448, 7.494, 6.678], [6.412, 5.257, 14.633], [2.86, 0.551, 9.679], [3.612, 7.319, 6.409], [1.675, 6.666, 11.881], [7.721, 10.218, 5.94], [0.664, 5.128, 5.76], [2.115, 6.365, 8.457], [6.062, 6.389, 8.147], [9.089, 2.271, 11.776], [2.249, 4.91, 6.001], [8.604, 1.15, 8.234], [9.87, 1.815, 5.776], [2.358, 4.096, 11.923], [0.868, 9.189, 9.321], [9.339, 8.021, 10.574], [9.361, 3.34, 5.439], [0.924, 1.578, 5.311], [7.606, 2.42, 8.049], [9.434, 7.773, 7.956], [8.337, 8.736, 5.638], [10.325, 7.905, 9.342], [4.711, 6.505, 7.287], [4.128, 2.248, 11.438], [7.852, 10.403, 7.553], [6.635, 2.005, 10.726], [9.651, 4.77, 6.182], [9.295, 4.494, 7.755], [0.691, 6.532, 9.169], [6.132, 10.405, 5.595], [3.072, 6.178, 5.352], [8.557, 6.724, 13.982], [4.128, 8.732, 5.822], [7.008, 7.414, 7.372], [8.808, 6.131, 5.848], [6.715, 4.896, 8.137], [2.352, 7.602, 7.418], [1.25, 10.421, 11.64], [8.712, 0.802, 5.197], [3.028, 8.68, 10.75], [2.51, 1.845, 7.508], [8.734, 0.727, 9.758], [6.807, 6.368, 12.11], [10.378, 4.678, 11.677], [8.821, 1.561, 23.463], [0.893, 6.771, 19.124], [6.267, 10.15, 18.954], [2.115, 8.241, 19.52], [6.441, 1.754, 14.815], [8.791, 3.312, 21.509], [3.792, 3.353, 18.455], [7.412, 7.099, 16.552], [1.136, 8.547, 23.536], [4.889, 8.976, 19.841], [4.858, 7.09, 17.83], [7.387, 4.951, 19.095], [4.945, 5.049, 21.993], [8.824, 8.553, 23.472], [8.788, 10.3, 21.517], [9.549, 4.84, 16.164], [6.065, 3.303, 21.696], [3.575, 1.554, 23.475], [8.794, 6.811, 21.507], [1.459, 0.942, 16.023], [0.821, 6.806, 21.707], [1.921, 3.161, 19.791], [2.135, 5.169, 19.69], [4.918, 5.039, 19.862], [3.577, 8.544, 23.463], [7.535, 6.802, 23.089], [10.294, 1.528, 19.919], [10.201, 5.057, 21.994], [6.513, 2.936, 17.227], [2.63, 9.647, 13.81], [7.53, 3.307, 23.089], [3.542, 6.783, 21.515], [8.316, 6.696, 19.471], [9.413, 10.248, 19.4], [10.201, 8.552, 22.006], [3.536, 10.306, 21.518], [3.536, 3.294, 21.509], [3.575, 5.04, 23.469], [10.202, 1.555, 22.001], [1.134, 1.555, 23.531], [1.132, 5.055, 23.527], [7.532, 10.304, 23.097], [3.121, 9.818, 19.495], [3.523, 10.295, 17.594], [0.813, 3.305, 21.71], [2.286, 10.301, 23.106], [6.386, 8.55, 23.521], [0.814, 10.302, 21.723], [5.832, 3.403, 19.129], [3.632, 5.513, 18.299], [6.38, 5.054, 23.518], [10.471, 9.929, 17.74], [8.822, 5.061, 23.46], [9.297, 6.714, 16.01], [2.743, 1.644, 17.395], [9.445, 1.688, 16.333], [2.517, 1.285, 19.488], [2.284, 6.797, 23.1], [7.502, 1.098, 16.374], [10.088, 8.365, 19.973], [4.944, 1.554, 21.999], [4.76, 7.817, 15.079], [6.382, 1.56, 23.522], [5.494, 1.494, 19.793], [7.66, 8.757, 19.308], [4.953, 8.548, 21.996], [5.388, 3.364, 15.361], [6.06, 10.304, 21.712], [0.179, 0.268, 13.893], [2.285, 3.301, 23.098], [6.067, 6.799, 21.698], [1.252, 3.072, 17.908], [7.313, 8.955, 9.963], [3.935, 2.176, 15.926], [10.323, 10.367, 15.936], [8.054, 4.311, 12.809], [0.572, 3.262, 15.349], [5.631, 6.693, 16.206], [8.482, 10.068, 15.379], [10.548, 8.339, 15.391], [10.0, 5.351, 19.884], [4.284, 3.603, 13.663], [9.231, 3.4, 18.358], [6.167, 10.216, 17.002], [1.998, 6.406, 17.414], [9.652, 6.958, 17.966], [9.254, 8.931, 13.14], [7.946, 0.866, 18.544], [4.568, 5.014, 16.45], [4.553, 10.324, 15.18], [2.269, 7.339, 15.072]]}, "run_times": ["melt and quench of 2 cells with the learned potential PET-MAD, 64 runs (163 atoms): 3,030 to 8,620 s each on 4 vCPUs (AMD EPYC, Intel Xeon).", "r²SCAN relaxation, 128 runs (163 atoms): 146 to 1,236 s each on 16 vCPUs (AMD EPYC, Intel Xeon).", "HSE06 single point, 4 runs (163 atoms): 432 to 804 s each on 16 vCPUs (AMD EPYC)."]}